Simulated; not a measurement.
{"formula": "BaUON2", "space_group": "P4/mmm", "property": "spin–orbit splittings at the band edges", "method": {"name": "r²SCAN with spin–orbit coupling", "program": "dft", "known_error": "In our tests on 11 semiconductors with no atom heavier than tellurium, r²SCAN's split-off energies were typically 5% under the measured ones (in Carrier and Wei, arXiv:cond-mat/0403409), while its gaps are usually too narrow, and its spin splittings have had only one test against measurement (Sakano et al., arXiv:1205.3005)."}, "notes": ["The bands, and so the gap, were made self-consistent with spin–orbit coupling, with no atom moved.", "The crystal has an inversion, which with time reversal keeps every level twofold, so no band's spins are split.", "The remaining notes are on the crystal's structure and ground state.", "In our tests against measurement, r²SCAN bound U₂N₃ too strongly, by 0.12 to 0.15 eV per atom, though it had UN's formation energy right.", "The ground state's two gaps alone don't show whether spin–orbit coupling has inverted the bands.", "With spin–orbit coupling a gap in r²SCAN is usually too narrow, unless the bands are inverted, so it needn't be nearer the real one than the gap without."], "caution": "Some of these results are doubtful; see the notes after them.", "values": {"r²SCAN_gap_without_the_coupling_eV": 0.72, "r²SCAN_gap_with_the_coupling_eV": 0.44, "valence_top_at": "A", "conduction_bottom_at": "A", "valence_spin_splitting_meV": 0, "valence_spin_splitting_coefficient_α_eV_Å": 0, "conduction_spin_splitting_meV": 0, "conduction_spin_splitting_coefficient_α_eV_Å": 0}, "structure": {"cell": {"a": 4.257, "c": 4.461}, "sites": [["Ba", "1a", 0, 0, 0], ["U", "1d", 0.5, 0.5, 0.5], ["O", "1c", 0.5, 0.5, 0], ["N", "2e", 0, 0.5, 0.5]], "relaxed_in": "r²SCAN", "starting_structure": "a calculated one from the Alexandria database"}, "ground_state": {"method": "r²SCAN", "program": "dft", "energy_above_hull_meV_per_atom": 0, "magnetic_order": "none"}, "notes_on_the_results": {"notes": ["In so narrow a gap the coupling may have inverted the bands, which this calculation doesn't check.", "Without the coupling, neither edge is a threefold level that lies clear of the other bands, so no split-off energy is given.", "The remaining notes are on the crystal's structure and ground state.", "At its size, the gap in r²SCAN is typically 20 to 40% too narrow, by our tests, and can be under half the real one."]}, "run_times": {"this_property": ["r²SCAN+SOC single point with band energies (5 atoms, 192 k-points, with a search for the band edges over many further k-points): 4 s on 16 vCPUs (Intel Xeon)."]}}